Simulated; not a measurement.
{"formula": "CaAgTeF", "space_group": "P4/nmm", "property": "band gap", "method": {"name": "HSE06, without phonons or spin–orbit coupling, but for the values that name the coupling", "program": "dft", "known_error": "In our tests on 80 compounds of Cu or Ag, HSE06 missed the measured gap by 0.35 eV on average, and was usually too narrow."}, "notes": ["The change that spin–orbit coupling makes to the gap is from HSE06 made self-consistent with it.", "Coordinates of k are in the reciprocal axes of the conventional cell."], "structure": {"origin_choice": 2, "cell": {"a": 4.147, "c": 9.682}, "sites": [["Ag", "2a", 0.75, 0.25, 0], ["Ca", "2c", 0.25, 0.25, 0.375], ["Te", "2c", 0.25, 0.25, 0.79], ["F", "2b", 0.75, 0.25, 0.5]], "relaxed_in": "r²SCAN", "starting_structure": "a calculated one from the Alexandria database"}, "values": {"band_gap_eV": 2.17, "gap_type": "direct", "valence_top_at": "Γ", "conduction_bottom_at": "Γ", "least_direct_gap_eV": 2.17, "band_gap_with_spin_orbit_eV": 1.94, "least_direct_gap_with_spin_orbit_eV": 1.94}, "ground_state": {"method": "r²SCAN", "program": "dft", "energy_above_hull_meV_per_atom": 38, "band_gap_eV": 1.84, "band_gap_with_spin_orbit_eV": 1.64, "magnetic_order": "none"}, "notes_on_the_results": {"notes": ["The valence bands are as high at a point near k = (0.25, 0, 0.5), to within 0.01 eV."]}, "run_times": {"this_property": ["HSE06 single point with band energies, 2 runs (8 atoms, bands at 1 k-point): 14 s (32 k-points) and 16 s (64 k-points) on 16 vCPUs (AMD EPYC).", "HSE06+SOC single point with band energies (8 atoms, 32 k-points, bands at 1 k-point): 81 s on 16 vCPUs (AMD EPYC).", "Together these used 30 vCPU-minutes."]}}